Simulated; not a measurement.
{"formula": "La2AgCuO2S2", "space_group": "P-4m2", "property": "electronic permittivity and Born charges", "method": {"name": "HSE06 perturbation theory, with the ions held, on the structure from r²SCAN", "program": "dft", "known_error": "In our tests of HSE06 on 19 crystals without moments, the electronic permittivity was typically 2% from the measured one, and at worst 35% too low."}, "notes": ["The indices and the reflectance, at normal incidence, hold well below the gap and above the vibrations, and the polarisability is by Clausius and Mossotti's relation. A single permittivity is a mean over directions, and the single index and the reflectance follow from the mean electronic permittivity. The principal indices are listed lowest first, and the birefringence is their spread.", "Tensors have x along a and y in the plane of a and b, and a Born tensor is that of the atom at its site's listed position, with a row for each direction of the field. An element's sites are numbered in the structure's order.", "The remaining notes are on the crystal's structure and ground state.", "r²SCAN binds monovalent Cu in oxides too weakly against divalent Cu and the metal, by about 0.1 eV for each Cu atom in our test against measurement. So it makes Cu₂O unstable against CuO and Cu, though the real one is stable.", "r²SCAN puts Cu's and Ag's filled d levels too high, so such a compound's gap is typically 0.6 to 1.1 eV too narrow, and can close."], "caution": "Some of these results are doubtful; see the notes after them.", "values": {"electronic_permittivity": 5.89, "refractive_index": 2.43, "principal_refractive_indices": [2.347, 2.465, 2.465], "birefringence": 0.117, "reflectance_below_the_gap": 0.173, "electronic_polarisability_Å3_per_formula_unit": 21.2, "electronic_permittivity_tensor": [[6.07, 0, 0], [0, 6.07, 0], [0, 0, 5.51]], "born_charges_e": [{"site": "Ag", "mean": 0.86, "tensor": [[1.0, 0, 0], [0, 1.0, 0], [0, 0, 0.58]]}, {"site": "La", "mean": 4.53, "tensor": [[4.53, 0, 0], [0, 4.54, 0], [0, 0, 4.53]]}, {"site": "Cu", "mean": 0.96, "tensor": [[1.11, 0, 0], [0, 1.11, 0], [0, 0, 0.64]]}, {"site": "O1", "mean": -3.08, "tensor": [[-3.03, 0, 0], [0, -3.03, 0], [0, 0, -3.2]]}, {"site": "O2", "mean": -3.09, "tensor": [[-3.03, 0, 0], [0, -3.03, 0], [0, 0, -3.21]]}, {"site": "S", "mean": -2.35, "tensor": [[-2.61, 0, 0], [0, -2.52, 0], [0, 0, -1.94]]}]}, "structure": {"cell": {"a": 4.03, "c": 8.827}, "sites": [["Ag", "1a", 0, 0, 0], ["La", "2g", 0, 0.5, 0.3586], ["Cu", "1b", 0.5, 0.5, 0], ["O", "1c", 0.5, 0.5, 0.5], ["O", "1d", 0, 0, 0.5], ["S", "2g", 0, 0.5, 0.8224]], "relaxed_in": "r²SCAN", "starting_structure": "a calculated one from the Open Quantum Materials Database"}, "ground_state": {"method": "r²SCAN", "program": "dft", "energy_above_hull_meV_per_atom": 33, "magnetic_order": "none"}, "notes_on_the_results": {"notes": ["The structure's stability wasn't tested in HSE06. In r²SCAN a vibration at Γ is imaginary, at 60i cm⁻¹."]}, "run_times": {"this_property": ["HSE06 single point (8 atoms, 32 k-points): 9 s on 16 vCPUs (AMD EPYC).", "HSE06 DFPT permittivity and Born charges with their ground state (8 atoms, 32 k-points, 128-point k-mesh for the field's response in a reduced basis, 400-point k-mesh for the sum of the electric susceptibility, 18-point k-mesh for the exact exchange in that response): 8.4 min on 32 vCPUs (Intel Xeon).", "Together these used 4.5 vCPU-hours."]}}